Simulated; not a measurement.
{"formula": "Ga2GeO4", "space_group": "Ama2", "property": "electronic permittivity and Born charges", "method": {"name": "HSE06 perturbation theory, with the ions held, on the structure from r²SCAN", "program": "dft", "known_error": "In our tests of HSE06 on 19 crystals without moments, the electronic permittivity was typically 2% from the measured one, and at worst 35% too low."}, "notes": ["Those differ slightly, which adds to the error of any difference between the runs, and can by itself fail a check.", "The indices and the reflectance, at normal incidence, hold well below the gap and above the vibrations, and the polarisability is by Clausius and Mossotti's relation. A single permittivity is a mean over directions, and the single index and the reflectance follow from the mean electronic permittivity. The principal indices are listed lowest first, and the birefringence is their spread.", "Tensors have x along a and y in the plane of a and b, and a Born tensor is that of the atom at its site's listed position, with a row for each direction of the field. An element's sites are numbered in the structure's order.", "The structure's stability wasn't tested in HSE06.", "The remaining notes are on the crystal's structure and ground state.", "The gap in r²SCAN is typically 20 to 30% too narrow, by our tests."], "caution": "Some of these results are doubtful; see the notes after them.", "values": {"electronic_permittivity": 3.39, "refractive_index": 1.84, "principal_refractive_indices": [1.792, 1.843, 1.888], "birefringence": 0.096, "reflectance_below_the_gap": 0.088, "electronic_polarisability_Å3_per_formula_unit": 10.9, "electronic_permittivity_tensor": [[3.4, 0, 0], [0, 3.21, 0], [0, 0, 3.57]], "born_charges_e": [{"site": "Ga", "mean": 2.91, "tensor": [[2.77, -0.11, -0.13], [-0.06, 2.92, -0.16], [0.1, 0.03, 3.03]]}, {"site": "Ge", "mean": 2.46, "tensor": [[2.86, 0, 0], [0, 2.01, 0.4], [0, 0.2, 2.51]]}, {"site": "O1", "mean": -2.0, "tensor": [[-1.68, -0.54, 0], [-0.7, -2.6, 0], [0, 0, -1.71]]}, {"site": "O2", "mean": -2.1, "tensor": [[-2.36, 0, 0], [0, -1.39, 0.33], [0, 0.77, -2.56]]}, {"site": "O3", "mean": -2.08, "tensor": [[-2.17, 1.16, 0.3], [0.78, -1.93, 0.14], [0.43, -0.17, -2.15]]}]}, "structure": {"cell": {"a": 8.284, "b": 9.78, "c": 5.077}, "sites": [["Ga", "8c", 0.0505, 0.1667, 0], ["Ge", "4b", 0.25, 0.0807, 0.4879], ["O", "4a", 0, 0, 0.1148], ["O", "4b", 0.25, 0.1902, 0.1768], ["O", "8c", 0.0786, 0.1971, 0.6438]], "relaxed_in": "r²SCAN", "starting_structure": "a guess, made by putting other elements into another crystal's structure, and relaxing or resizing it with learned potentials"}, "ground_state": {"method": "r²SCAN", "program": "dft", "energy_above_hull_meV_per_atom": 124, "magnetic_order": "none"}, "notes_on_the_results": {"notes": ["The field's k-mesh was a little too coarse. So HSE06's response is corrected by two thirds of the change that r²SCAN shows from that mesh to a converged one, since HSE06's electronic permittivity changed by about that share in our tests. Uncorrected, the mean electronic permittivity is 3.38."]}, "run_times": {"this_property": ["HSE06 single point (14 atoms, 18 k-points): 19 s on 16 vCPUs (AMD EPYC).", "HSE06 DFPT permittivity and Born charges with their ground state (14 atoms, 18 k-points): 7.2 min on 16 vCPUs (AMD EPYC).", "r²SCAN DFPT permittivity and Born charges with their ground state (14 atoms, 18 k-points): 92 s on 4 vCPUs (AMD EPYC).", "r²SCAN DFPT permittivity and Born charges with their ground state (14 atoms, 48 k-points, further k-points of its own for the field's response): 12 s on 16 vCPUs (AMD EPYC).", "Together these used 2.2 vCPU-hours."]}}